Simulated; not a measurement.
{"formula": "MgMnGe2O6", "space_group": "C2/c", "property": "lattice thermal conductivity", "of": {"temperature_K": 300}, "method": {"name": "the phonons' Boltzmann equation with three-phonon, four-phonon and isotope scattering but none by spins, and wave-like tunnelling between branches, on forces from r²SCAN+U", "program": "The DFT code, phono3py 4.13 and FourPhonon 1.3, with our own scripts for the force constants", "known_error": "In our test of r²SCAN near 300 K on 44 crystals that are bonded in three dimensions, it lay typically 13% above single crystals' measured values and 50% above polycrystals', and one in ten was off by a factor of 2. None of those was a metal or a magnet, or held hydrogen."}, "notes": ["The crystal is taken as perfectly ordered, and any mixing of its elements on one kind of site, as in a solid solution, would usually lower the conductivity, and greatly if their masses differ widely.", "The conductivity is a mean over directions, for the perfect lattice as it is at 0 K, whether or not that survives to this temperature.", "The force constants were fitted to the forces in 70 randomly displaced supercells, with Born charges found by perturbation theory with PBEsol+U, on the crystal as relaxed in that, with a U of 3.9 eV on Mn.", "The forces are those of the antiferromagnetic state that was calculated, at 0 K. Heat that the spins carry is left out, and so is their scattering of phonons. That scattering would lower the lattice's part, above all where the spins are disordered. In our test at 300 K, MnF₂, MnO and MnTe, and NiO and Fe₂O₃ with a U, came out at 0.7 to 1.4 times their measured conductivities, but Cr₂O₃ at 3.4 times.", "The strongest bonds set the cubic forces' share, which says little of a loosely held atom.", "The carriers' medians are weighted by the heat that each mode carries, and that of the free path needn't be the product of the other two. These medians follow whichever modes still carry the heat, so more scattering can raise them.", "Branches are counted from the lowest at each wavevector.", "The phonons' mesh has 350 wavevectors, and a listed mode's share of the heat is that of all its equivalent wavevectors together. The modes nearest Γ also stand for the longer waves that the mesh misses, so their shares, and those of the lowest frequencies, depend on the mesh.", "Tunnelling between branches is in the conductivity, and is left out of the shares of the heat and of the medians.", "The heat capacity and the diffusivity too are the vibrations' alone.", "Wavevectors q are in the reciprocal axes of the conventional cell.", "The remaining notes are on the crystal's structure and ground state.", "In our tests on oxides of divalent Mn or Ni, the gap in r²SCAN with a U was mostly too narrow, by up to 1.8 eV.", "r²SCAN+U can choose the wrong magnetic order, or give one to a crystal that really has none."], "caution": "The crystal's structure or ground state is in some doubt; see the notes after the results.", "structure": {"cell": {"a": 9.729, "b": 9.165, "c": 5.192, "beta": 100.08}, "sites": [["Mg", "4e", 0, 0.2272, 0.25], ["Mn", "4e", 0, 0.593, 0.25], ["Ge", "8f", 0.1977, 0.0935, 0.786], ["O", "8f", 0.1147, 0.2358, 0.6115], ["O", "8f", 0.1206, 0.4024, 0.1429], ["O", "8f", 0.1407, 0.0688, 0.0974]], "relaxed_in": "r²SCAN+U (U = 1.7 eV on Mn)", "starting_structure": "a calculated one from the Materials Project"}, "values": {"conductivity_W_per_m_K": 8.1, "conductivity_by_axis_W_per_m_K": {"a": 7.0, "b": 6.8, "c": 9.9}, "principal_conductivities_W_per_m_K": [6.4, 6.8, 11], "isotopically_pure_conductivity_W_per_m_K": 8.2, "conductivity_in_100_nm_grains_W_per_m_K": 5.0, "conductivity_by_axis_within_one_100_nm_grain_W_per_m_K": {"a": 4.5, "b": 3.9, "c": 6.3}, "frequency_below_which_heat_is_carried_in_100_nm_grains_cm-1": {"50%": 87, "90%": 246}, "percent_of_heat_by_the_lowest_three_branches_in_100_nm_grains": 66, "lattice_thermal_diffusivity_mm2_per_s": 3.0, "isochoric_heat_capacity_MJ_per_m3_K": 2.68, "heat_carriers": {"median_free_path_nm": 66, "median_speed_km_per_s": 3.4, "median_lifetime_ps": 15, "percent_of_heat_capacity_that_carries_half_the_heat": 0.54}, "frequency_below_which_heat_is_carried_cm-1": {"50%": 67, "90%": 191}, "percent_of_heat_by_frequency_cm-1": {"0 to 50": 33, "50 to 100": 43, "100 to 150": 10, "150 to 200": 5, "200 to 250": 3, "250 to 300": 2, "over 300": 4}, "percent_of_heat_by_branch": {"1": 22, "2": 35, "3": 22, "4": 3, "5": 2, "6": 1, "7 to 60": 16}, "modes_that_carry_the_most_heat": [{"branch": 2, "at": "q = (0, 1/5, 0)", "equivalent_wavevectors": 2, "frequency_cm-1": 30, "speed_km_per_s": 4.1, "lifetime_ps": 130, "percent_of_heat": 5.1}, {"branch": 2, "at": "q = (0, 0, 1/7)", "equivalent_wavevectors": 2, "frequency_cm-1": 37, "speed_km_per_s": 4.0, "lifetime_ps": 86, "percent_of_heat": 4.1}, {"branch": 3, "at": "q = (1/5, 0, 0)", "equivalent_wavevectors": 2, "frequency_cm-1": 48, "speed_km_per_s": 6.8, "lifetime_ps": 38, "percent_of_heat": 3.7}, {"branch": 3, "at": "q = (0, 0, 1/7)", "equivalent_wavevectors": 2, "frequency_cm-1": 67, "speed_km_per_s": 7.1, "lifetime_ps": 22, "percent_of_heat": 3.4}, {"branch": 3, "at": "q = (0, 1/5, 1/7)", "equivalent_wavevectors": 4, "frequency_cm-1": 82, "speed_km_per_s": 6.5, "lifetime_ps": 16, "percent_of_heat": 3.0}, {"branch": 3, "at": "q = (0, 1/5, 0)", "equivalent_wavevectors": 2, "frequency_cm-1": 45, "speed_km_per_s": 6.0, "lifetime_ps": 31, "percent_of_heat": 2.5}, {"branch": 3, "at": "q = (1/5, 1/5, 0)", "equivalent_wavevectors": 4, "frequency_cm-1": 66, "speed_km_per_s": 6.3, "lifetime_ps": 14, "percent_of_heat": 2.1}, {"branch": 2, "at": "q = (0, 1/5, 1/7)", "equivalent_wavevectors": 4, "frequency_cm-1": 44, "speed_km_per_s": 3.7, "lifetime_ps": 32, "percent_of_heat": 2.0}], "heat_capacity_weighted_anharmonic_linewidth_percent_of_frequency": 1.6, "cubic_forces_at_classical_thermal_displacements_percent_of_harmonic": 16, "four_phonon_percent_of_heat_carrying_phonons_scattering": 4, "tunnelling_percent_of_conductivity": 6}, "ground_state": {"method": "r²SCAN+U", "program": "dft", "energy_above_hull_meV_per_atom": 16, "magnetic_order": "antiferromagnetic"}, "notes_on_the_results": {"notes": ["The direction of the lowest principal value lies 20° from a.", "The conductivity would be 4% higher without four-phonon scattering, and unchanged in the relaxation-time approximation.", "Our own correction for the longest sound waves, which phono3py's mesh samples poorly, gives 17% of the conductivity.", "The grains' walls are taken to scatter every phonon. The conductivity in grains includes 0.47 W/(m K) of tunnelling, which was calculated again with the walls' scattering added to the modes' widths. The values by axis within one grain include tunnelling.", "Tunnelling isn't calculated again for the mean values without four-phonon scattering and with one isotope of each element, but is held at 0.46 W/(m K).", "By the fitted force constants, the lowest optical mode at Γ is 99 cm⁻¹, with 48% of its kinetic energy on Ge, 33% on Mn and 17% on O; and the lowest mode of the waves that double the cell, at q = (1/2, 1/2, 0), is 75 cm⁻¹, with 47% of its kinetic energy on Ge, 25% on Mn and 22% on O. A mode can be low because its atoms are heavy, so these shares needn't show which atom is held most loosely.", "A separate calculation of its harmonic spectrum, by frozen waves, found no imaginary mode at its own wavevectors.", "The remaining notes are on the crystal's structure and ground state.", "The crystal lies 16 meV per atom above another structure of this formula, one built by analogy with a form of CaMgGe₂O₆, in space group C2/c too but with its atoms arranged differently."]}, "run_times": {"this_property": ["Drawing of randomly displaced supercells: 3 s on 4 vCPUs (AMD EPYC).", "r²SCAN+U single point, 74 runs (spin-polarised): from 11 s (60 atoms, 2×2×2 k-mesh) to 72 s (100 atoms, 12 k-points) on 16 vCPUs, summing to 42 min.", "PBEsol+U single point (20 atoms, 48 k-points, spin-polarised): 22 s on 4 vCPUs (AMD EPYC).", "PBEsol+U single point (20 atoms, 196 k-points, spin-polarised): 21 s on 16 vCPUs (AMD EPYC).", "PBEsol+U relaxation (20 atoms, 48 k-points, spin-polarised, 5 steps): 15 s on 16 vCPUs (AMD EPYC).", "PBEsol+U single point with band energies, 2 runs (20 atoms, 196 k-points, spin-polarised): 19 s (bands at 15 k-points) and 36 s (bands at 97 k-points) on 16 vCPUs (AMD EPYC).", "PBEsol+U DFPT permittivity and Born charges with their ground state (20 atoms, 75 k-points, further k-points of its own for the field's response, spin-polarised): 87 s on 16 vCPUs (AMD EPYC).", "phono3py and FourPhonon, phonon Boltzmann transport with three-phonon scattering and randomly sampled four-phonon processes, after a fit of force constants to given forces (20 atoms, 350 three-phonon q-points): 6.2 min on 16 vCPUs (AMD EPYC).", "Together these used 14 vCPU-hours."]}}